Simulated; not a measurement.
{"formula": "Ca3Si2O7", "space_group": "P2_1/c", "property": "effective masses", "method": {"name": "r²SCAN without spin–orbit coupling or phonons, as the bare bands' conductivity masses, averaged over each edge's carriers at 300 K", "program": "The DFT code and BoltzTraP2 26.3.1"}, "notes": ["A carrier's mass is the harmonic mean over directions.", "The distance to the next band is the least at one k-point, among the states within 0.1 eV of the edge.", "The remaining notes are on the crystal's structure and ground state.", "The gap in r²SCAN is typically 20 to 30% too narrow, by our tests."], "caution": "Some of these results are doubtful; see the notes after them.", "structure": {"cell": {"a": 7.859, "b": 8.89, "c": 10.56, "beta": 119.5}, "sites": [["Ca", "4e", 0.2094, 0.0751, 0.1684], ["Ca", "4e", 0.285, 0.0929, 0.8411], ["Ca", "4e", 0.2896, 0.5587, 0.0089], ["Si", "4e", 0.0161, 0.2156, 0.4102], ["Si", "4e", 0.4324, 0.734, 0.296], ["O", "4e", 0.0266, 0.1036, 0.9015], ["O", "4e", 0.0671, 0.163, 0.5729], ["O", "4e", 0.1568, 0.1415, 0.3569], ["O", "4e", 0.21, 0.6542, 0.2029], ["O", "4e", 0.4213, 0.6021, 0.857], ["O", "4e", 0.451, 0.1021, 0.089], ["O", "4e", 0.4924, 0.2391, 0.3217]], "relaxed_in": "r²SCAN", "starting_structure": "a measured one from the Crystallography Open Database"}, "values": {"electron_mass_mₑ": 0.55, "electron_masses_by_direction_mₑ": {"at 4° from a": 0.54, "along b": 0.56, "at 4° from the normal to the ab plane": 0.57}, "electron_density_of_states_mass_mₑ": 0.54, "effective_density_of_conduction_states_at_300_K_per_cm3": 1e+19, "conduction_bottom_at": "Γ", "distance_to_the_next_conduction_band_eV": 0.96, "hole_mass_mₑ": 3.6, "hole_masses_by_direction_mₑ": {"at 5° from c": 2.5, "along b": 2.8, "at 5° from the normal to the bc plane": 11}, "hole_density_of_states_mass_mₑ": 3.8, "effective_density_of_valence_states_at_300_K_per_cm3": 1.8e+20, "valence_top_at": "Γ", "distance_to_the_next_valence_band_eV": 0.01}, "ground_state": {"method": "r²SCAN", "program": "dft", "energy_above_hull_meV_per_atom": 5, "magnetic_order": "none"}, "notes_on_the_results": {"on_the_method": {"known_error": "We have no test on bands as narrow as its holes', whose masses depend strongly on the functional, and whose real carriers often hop as small polarons, while in our tests the electrons' masses of 12 semiconductors were 8% off HSE06's."}}, "run_times": {"this_property": ["r²SCAN single point with band energies, 5 runs (48 atoms, 16 k-points): from 20 s (bands at 32 k-points) to 2.1 min (bands at 320 k-points) on 16 vCPUs (AMD EPYC), summing to 7.1 min.", "BoltzTraP2, band interpolation and Boltzmann transport (48 atoms, 12 bands, 468 irreducible k-points): 5 s on 4 vCPUs (AMD EPYC).", "Together these used 1.9 vCPU-hours."]}}